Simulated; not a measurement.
{"formula": "La3Ga5SnO14", "space_group": "P321", "property": "Pockels effect", "method": {"name": "r²SCAN perturbation theory for χ⁽²⁾, the Raman tensors, the Born charges and the vibrations at Γ, in a clamped cell at 0 K and at low optical frequency", "program": "The DFT code, with our own scripts for combining those by Veithen, Gonze and Ghosez's formula", "known_error": "In our tests of χ⁽²⁾, from which the electrons' part follows, on 17 crystals with gaps over 1.5 eV in r²SCAN, a main entry was typically 15% from the one measured with infrared light and at worst 3 times it, in NaNO₂, and small entries were far rougher."}, "notes": ["The electrons' response keeps r²SCAN's own gap, which is about 4.1 eV on its k-mesh, though a mesh can miss the band edges. The electrons' part of r doesn't rest on the vibrations, and is given for its own best directions.", "The values leave out spin–orbit coupling.", "The remaining notes are on the crystal's structure and ground state.", "The gap in r²SCAN is typically 20 to 30% too narrow, by our tests."], "structure": {"cell": {"a": 8.281, "c": 5.167}, "sites": [["La", "3e", 0.4279, 0, 0], ["Ga", "2d", "1/3", "2/3", 0.4697], ["Ga", "3f", 0.7558, 0, 0.5], ["Sn", "1a", 0, 0, 0], ["O", "2d", "1/3", "2/3", 0.8191], ["O", "6g", 0.0828, 0.2266, 0.7585], ["O", "6g", 0.147, 0.6886, 0.3049]], "relaxed_in": "r²SCAN", "starting_structure": "a measured one from the Crystallography Open Database"}, "values": {"largest_r_pm_per_V": null, "largest_n3r_pm_per_V": null, "largest_n3r_over_the_permittivity_along_the_field_pm_per_V": null, "largest_electrons_part_pm_per_V": 0.64, "refractive_indices_for_light_polarised": {"across c": 1.944, "along c": 1.958}}, "ground_state": {"method": "r²SCAN", "program": "dft", "energy_above_hull_meV_per_atom": 0, "magnetic_order": "none"}, "notes_on_the_results": {"notes": ["No r is given. A polar vibration, at 20i cm⁻¹, is too near zero to tell whether the crystal would distort, since for such a vibration a real frequency under 28 cm⁻¹ can't be told from an imaginary one. That vibration's kinetic energy is 64% O and 27% La."]}, "run_times": {"this_property": ["r²SCAN DFPT Raman tensors and χ⁽²⁾ with their ground state (23 atoms, 12 k-points, 36-point k-mesh for the density and further k-points of its own for the field's response): 5.6 min on 16 vCPUs (Intel Xeon).", "r²SCAN DFPT Γ-point phonons, permittivity and Born charges with their ground state (23 atoms, 36 k-points, further k-points of its own for the field's response): 80 s on 16 vCPUs (AMD EPYC).", "Together these used 1.9 vCPU-hours."]}}